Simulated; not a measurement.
{"material": "amorphous Hf₅₉Ta₂₈Al₁₃ oxide", "family": "amorphous high-κ oxides", "design": {"base": "Hf", "second": "Ta", "second_percent": 28, "third": "Al", "third_percent": 13, "fourth": null, "fourth_percent": 0, "nitrogen": 0}, "nominal_atomic_percent": {"Al": 4.23, "Hf": 19.19, "O": 67.48, "Ta": 9.11}, "method": "The learned potential PET-MAD-S 1.6 cooled 6 melts of about 100 atoms (starting temperature 4200 to 4500 K) at 92 to 99 K/ps, with its pressure corrected to DFT's, to 45% of their starting temperature, and then to 300 K in a few ps. r²SCAN+rVV10 then relaxed each glass's atoms and volume at 0 K. Springs kept the hot anions from pairing. So fast a quench leaves more disorder than a real glass has, and the composition may really crystallise or unmix. VASP then calculated the cells in r²SCAN+rVV10 at one k-point, without spin. A cell counts as relaxed if no force is over 0.15 eV/Å. A learned potential proposes how the ions follow a strain or a field, and directions in which it slides are pinned. That can leave one cell's modulus a fifth too high. The moduli are Voigt's averages, an upper bound. Neighbours are counted within 1.32 times the cation's usual distance to its three nearest anions, and their means are over the cations. The mean bond length averages each kind of bond's median. The formation energy is from the elements' crystals and molecules, whose runs had their own cutoff and k-meshes, with no correction. The electrons' responses are plain r²SCAN's. The spectrum is of independent electrons on a finer mesh, with the empty bands raised by HSE06's shift. Tauc's line is fitted where α is 30,000 to 200,000 per cm, and no gap is given where it ends well below the cells' lowest transitions. The index is at 633 nm, from ε∞ in a finite field, with that spectrum's dispersion.", "check_against_measurements": {"summary": "Against measurements on dense films and bulk glasses of oxides and oxynitrides, this method's mean error, and its root-mean-square error in a change, were: density 1% low and 5% (45 cases); Young's modulus 18% low and 21% (29 cases); index 1% high and 3% (34 cases); dielectric constant κ 3% low and 37% (76 cases); Tauc gap 13% low and 23% (31 cases, and 1 with no value). Over amorphous materials of all sorts, they were 1% high and 2% for 50 bond lengths, and 1% high and 13% for 53 coordination numbers. No formation energy or thermal conductivity was compared.", "properties": {"density": {"bar": "met", "least_change_taken_as_resolved": "12%"}, "Young's modulus": {"bar": "missed, with an error in a change of 21% (23% among films), against a bar of 11% and 64% for predicting no change", "least_change_taken_as_resolved": "26%"}, "refractive index": {"bar": "missed, with an error in a change of 4.1% among films, against a bar of 3.5% and 19% for predicting no change", "least_change_taken_as_resolved": "7%"}, "dielectric constant κ": {"bar": "missed, with an error in a change of 37% (45% among films), against a bar of 15% and 90% for predicting no change", "least_change_taken_as_resolved": "57%"}, "Tauc gap": {"bar": "missed, with an error in a change of 23%, against a bar of 9% and 39% for predicting no change", "least_change_taken_as_resolved": "26%"}, "mean bond length": {"bar": "missed, with an error in a change of 2.7% among films, against a bar of 2% and 22% for predicting no change", "least_change_taken_as_resolved": "4%"}, "mean coordination number": {"bar": "missed, with an error in a change of 13% (15% among films), against a bar of 10% and 69% for predicting no change", "least_change_taken_as_resolved": "17%"}}}, "density_g_per_cm3": {"mean": 8.325, "standard_error": 0.082, "cells": 6}, "youngs_modulus_gpa": {"mean": 141.481, "standard_error": 3.947, "cells": 6}, "refractive_index": {"mean": 2.054, "standard_error": 0.01, "cells": 4}, "static_dielectric_constant": {"mean": 16.594, "standard_error": 0.44, "cells": 4}, "tauc_gap_ev": {"mean": 4.997, "standard_error": 0.055, "cells": 4}, "mean_coordination": {"mean": 5.985, "standard_error": 0.039, "cells": 6}, "mean_bond_length_angstrom": {"mean": 2.044, "standard_error": 0.004, "cells": 6}, "formation_energy_ev_per_atom": {"mean": -3.46, "standard_error": 0.004, "cells": 6}, "reuss_lower_bound_on_youngs_modulus_gpa": 133.085, "neighbours": {"Al": {"O": {"number": 4.44, "median_distance_angstrom": 1.787}}, "Hf": {"O": {"number": 6.452, "median_distance_angstrom": 2.113}}, "O": {"Al": {"number": 0.274, "median_distance_angstrom": 1.787}, "Hf": {"number": 1.832, "median_distance_angstrom": 2.113}, "Ta": {"number": 0.775, "median_distance_angstrom": 1.973}}, "Ta": {"O": {"number": 5.709, "median_distance_angstrom": 1.973}}}, "spectrum": {"note": "Near and below the gap it includes the defect states that so fast a quench leaves.", "photon_energy_ev": [4.0, 4.5, 5.0, 5.5, 6.0, 6.5, 7.0, 7.5, 8.0], "epsilon_2": [0.0, 0.0, 0.025, 0.358, 1.207, 2.518, 3.756, 4.485, 4.757]}, "notes_on_the_results": {"remarks": ["HSE06's highest filled and lowest empty levels at Γ, which may be a defect's, lie 5.18, 4.93, 4.79, 4.60 eV apart in the cells. It puts the six levels on each side of the gap 1.10 eV further apart, on average, than r²SCAN does.", "Tauc's line is fitted to the cells' mean r²SCAN spectrum of independent electrons, raised by that much, where α is 30,000 to 200,000 cm⁻¹. α first reaches 10,000 cm⁻¹ at 5.20 eV and 100,000 cm⁻¹ at 5.85 eV.", "The cells' own indices are 2.029, 2.058, 2.048, 2.078, and those cells' mean density is 8.276 g/cm³."]}, "run_times": ["melt and quench on the learned potential PET-MAD-S 1.6 (with VASP's single points, to correct its pressure), 6 runs (96 to 102 atoms): 4,846 to 7,751 s each on 4 vCPUs (AMD EPYC, Intel Xeon).", "r²SCAN+rVV10 relaxation in VASP, 6 runs (96 to 102 atoms): 255 to 2,541 s each on 16 vCPUs (AMD EPYC, Intel Xeon).", "r²SCAN response to a field in VASP, 4 runs (96 to 102 atoms): 1,152 to 2,354 s each on 16 vCPUs (AMD EPYC, Intel Xeon).", "r²SCAN+rVV10 force constants in VASP, 4 runs (96 to 102 atoms): 695 to 922 s each on 16 vCPUs (AMD EPYC, Intel Xeon).", "r²SCAN+rVV10 elastic constants in VASP, 6 runs (96 to 102 atoms): 805 to 2,781 s each on 16 vCPUs (AMD EPYC, Intel Xeon).", "HSE06 levels in VASP, 4 runs (96 to 102 atoms): 169 to 204 s each on 16 vCPUs (AMD EPYC, Intel Xeon).", "r²SCAN optical spectrum in VASP, 4 runs (96 to 102 atoms): 571 to 942 s each on 16 vCPUs (AMD EPYC, Intel Xeon)."]}